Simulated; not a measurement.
{"formula": "Ba(O2)3", "space_group": "C2/c", "property": "band gap and magnetic moments under pressure", "method": {"name": "r²SCAN, from cells of slightly less and more volume with the shape and atoms relaxed, at 0 K", "program": "dft", "known_error": "In our tests of r²SCAN on nine mostly stiff crystals without moments, the gap's dE/d ln V was on average 1.0 eV from the measured one and its dE/dP 7 meV per GPa, though a soft crystal's error per GPa can be many times that, and those tests say nothing of a magnet's slopes."}, "notes": ["The remaining notes are on the crystal's structure and ground state.", "A crystal with this formula and space group has been made, but this one began from another, predicted structure, and needn't have the same arrangement of atoms.", "Where the moments lie on non-metals, the gap in r²SCAN can be far narrower than a hybrid functional's.", "r²SCAN can choose the wrong magnetic order, or give one to a crystal that really has none."], "caution": "Some of these results are doubtful; see the notes after them.", "values": {"gap_slope_with_pressure_meV_per_GPa": null, "gap_slope_with_log_volume_eV": null, "least_direct_gap_slope_with_log_volume_eV": null, "log_moment_slope_with_log_volume": null, "hydrostatic_bulk_modulus_GPa": null}, "structure": {"cell": {"a": 6.618, "b": 11.213, "c": 6.761, "beta": 93.74}, "sites": [["Ba", "4e", 0, 0.1706, 0.25], ["O", "8f", 0.1763, 0.0403, 0.6212], ["O", "8f", 0.1713, 0.263, 0.9373], ["O", "8f", 0.2099, 0.3762, 0.4281]], "relaxed_in": "r²SCAN", "starting_structure": "a calculated one from the Alexandria database"}, "ground_state": {"method": "r²SCAN", "program": "dft", "energy_above_hull_meV_per_atom": 99, "band_gap_eV": 0.26, "magnetic_order": "antiferromagnetic", "kind_of_order_is_decided_in_this_method": false}, "notes_on_the_results": {"notes": ["Under pressure the cell's shape doesn't follow smoothly, so the numbers that follow may be far off, and don't count as results. With 1% less and more volume (steps of 0.01 in ln V), and the shape and atoms relaxed, in the same magnetic order, the pressure changes by −0.31 and −0.17 GPa, which is a bulk modulus of −6.9 GPa. Each 1% of volume changes a by 1.91%, b by −0.33% and c by −0.60%, and the angles too. The r²SCAN gap changes by −37 meV when squeezed and by +8 meV when stretched. Those make no single slope. The squeezed side alone gives a dE/d ln V of 3.66 eV and the stretched side 0.82, and neither counts as a result. The least direct gap changes by −41 meV when squeezed and by +8 meV when stretched. Those make no single slope. The squeezed side alone gives a dE/d ln V of 4.05 eV and the stretched side 0.79, and neither counts as a result. The integral of the spin density's size, which is 0.60 μB per atom, changes by +0.52% when squeezed and by −0.11% when stretched. Those make no single slope, as where the spin state changes. The squeezed side alone gives a d ln m/d ln V of −0.52 and the stretched side −0.11, and neither counts as a result.", "Its elastic constants didn't settle whether the structure is mechanically stable, and these results are for it with its symmetry kept.", "The remaining notes are on the crystal's structure and ground state.", "Started from a learned potential's guess instead, DFT relaxes the crystal into another form, with space group C2/c and 16.90 Å³ per atom, which is 3 meV per atom lower.", "Another structure of this formula, one from the Materials Project in space group Pbca, lies 27 meV per atom below the crystal."]}, "run_times": {"this_property": ["r²SCAN relaxation in a fixed cell, 9 runs (14 atoms, 180 k-points, spin-polarised): from 39 s (2 steps) to 2.5 min (11 steps) on 16 vCPUs (Intel Xeon), summing to 16 min.", "r²SCAN single point with band energies, 3 runs (14 atoms, 180 k-points, spin-polarised): from 40 s (bands at 246 k-points) to 51 s (bands at 264 k-points) on 16 vCPUs (Intel Xeon), summing to 2.2 min.", "Together these used 4.8 vCPU-hours."]}}